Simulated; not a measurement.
{"formula": "Ba2InGaSe5", "space_group": "Cmc2_1", "property": "lattice thermal conductivity", "of": {"temperature_K": 600}, "method": {"name": "the phonons' Boltzmann equation with three-phonon, four-phonon and isotope scattering, and wave-like tunnelling between branches, on forces from r²SCAN+rVV10", "program": "The DFT code, phono3py 4.13 and FourPhonon 1.3, with our own scripts for the force constants", "known_error": "In our tests near 300 K, some in PBEsol, crystals that were too anharmonic for this method or had imaginary modes came out at 0.3 to 4 times the measured value."}, "notes": ["The crystal is taken as perfectly ordered, and any mixing of its elements on one kind of site, as in a solid solution, would usually lower the conductivity, and greatly if their masses differ widely.", "An element's sites are numbered in the order in which the structure lists them.", "Wavevectors q are in the reciprocal axes of the conventional cell. After ≡ comes the shortest equivalent one.", "The remaining notes are on the crystal's structure and ground state.", "The gap in r²SCAN+rVV10 is typically 20 to 30% too narrow, by our tests."], "caution": "Some of these results are doubtful; see the notes after them.", "values": {"conductivity_W_per_m_K": null}, "structure": {"cell": {"a": 4.103, "b": 19.415, "c": 12.878}, "sites": [["Ba", "4a", 0, 0.1162, 0], ["Ba", "4a", 0, 0.1232, 0.3791], ["In", "4a", 0, 0.2212, 0.6605], ["Ga", "4a", 0, 0.4377, 0.2424], ["Se", "4a", 0, 0.0463, 0.6372], ["Se", "4a", 0, 0.286, 0.0206], ["Se", "4a", 0, 0.3163, 0.3013], ["Se", "4a", 0, 0.3539, 0.6884], ["Se", "4a", 0, 0.4965, 0.4033]], "relaxed_in": "r²SCAN+rVV10", "starting_structure": "a calculated one from the Alexandria database"}, "ground_state": {"method": "r²SCAN+rVV10", "program": "dft", "energy_above_hull_meV_per_atom": 30, "magnetic_order": "none"}, "notes_on_the_results": {"notes": ["The conductivity isn't settled, since at 600 K the calculated widths of its phonons are on average 8.9% of their frequencies, and we trust this perturbation theory only up to 8%. Without four-phonon scattering, whose calculated rates are unsure once they are so high, the mean width would be 5.8%. The fitted force constants give no imaginary phonon.", "The solution itself came to 0.51 W/(m K), as a mean over directions. That and the figures below may be far off, and count as no values. In our tests, crystals that were too anharmonic mostly came out at 0.4 to 0.9 times their measured conductivities, but CuI at 4 times. The force constants were fitted to the forces in 78 randomly displaced supercells, with Born charges found by perturbation theory with r²SCAN.", "By direction, the solution came to 0.76 W/(m K) along a, 0.35 along b and 0.44 along c.", "The heat capacity is 1.44 MJ/(m³ K). In displacements as large as classical thermal motion's, the cubic forces are 29% of the harmonic ones. The strongest bonds set that figure, which says little of a loosely held atom. Over all the modes, most of which carry little heat, the phonons' widths are on average 8.9% of their frequencies, and would be 5.8% without four-phonon scattering. Four-phonon collisions make 22% of the scattering of those that carry the heat.", "Half of the heat is carried by phonons below 37 cm⁻¹, and nine tenths below 120, in a spectrum that reaches 281 and whose widest gap runs from 235 to 252. Half is carried by free paths of over 2.5 nm, in modes that hold 1.4% of the heat capacity. Half is carried by phonons that are faster than 1.5 km/s, and half by those that live longer than 1.8 ps. These medians follow whichever modes still carry the heat, so more scattering can raise them. Those figures are of the mean over directions. In the worst one, half of the heat is carried by modes that hold 0.06% of the heat capacity, and the carriers' velocities have a median component that way of 1.7 km/s, and their lifetimes a median of 7.9 ps. In the best, those are 4.7%, 1.1 km/s and 1.1 ps.", "By frequency, in steps of 20 cm⁻¹ from zero, the shares of the heat are 29, 23, 13, 13, 8, 4, 3, 2 and 1%, with 4% above 180. By branch, counted from the lowest at each wavevector, the first 6 carry 11, 22, 15, 5, 3 and 2%, and the other 48 together 42%.", "These are the 8 modes with the largest shares of the heat on this mesh of 390 wavevectors, each with its number of equivalent wavevectors, its frequency, speed and lifetime, and their joint share: branch 2 at q = (0, 1/3, 0), ×2, 12 cm⁻¹, 2.1 km/s, 41 ps, 4.8%; branch 3 at q = (0, 0, 1/5), ×2, 17 cm⁻¹, 3.2 km/s, 15 ps, 3.7%; branch 1 at q = (0, 0, 1/5), ×2, 9 cm⁻¹, 1.7 km/s, 48 ps, 3.3%; branch 3 at q = (0, 1/3, 1/5), ×4, 25 cm⁻¹, 3.0 km/s, 7.7 ps, 3.1%; branch 2 at q = (1/13, 1/3, 1/5), ×8, 19 cm⁻¹, 1.8 km/s, 9.2 ps, 2.4%; branch 2 at q = (1/13, 0, 1/5), ×4, 16 cm⁻¹, 1.9 km/s, 13 ps, 2.2%; branch 2 at q = (0, 1/3, 1/5), ×4, 17 cm⁻¹, 2.1 km/s, 10 ps, 2.0%; branch 2 at q = (1/13, 0, 0), ×2, 14 cm⁻¹, 2.4 km/s, 9.9 ps, 1.7%. The modes nearest Γ also stand for the longer waves that the mesh misses, so their shares, and those of the lowest frequencies, depend on the mesh. The four-phonon rates are sampled at random, so the lifetime and share of a mode that is scattered mostly that way can be far off.", "It would be 26% higher without four-phonon scattering, the same with one isotope of each element, and the same by relaxation times. Tunnelling between modes gives 45% of it, or 0.23 W/(m K), which is left out of the shares of the heat above. Our own correction for the longest sound waves, which phono3py's mesh samples poorly, gives 7% of the conductivity. In grains of 100 nm, whose walls scatter every phonon, it is 0.48 W/(m K), or 94% as much. That includes 0.23 W/(m K) of tunnelling, which was calculated again with the walls' scattering added to the modes' widths. Of the heat in those grains, tunnelling aside, half is carried below 46 cm⁻¹ and nine tenths below 128, and the lowest three branches carry 42%. With tunnelling, the conductivity within such a grain is 0.74 W/(m K) along a, 0.31 along b and 0.39 along c. Tunnelling isn't calculated again for the mean values without four-phonon scattering and with one isotope of each element, but is held at 0.23 W/(m K).", "By the fitted force constants, the lowest optical mode at Γ is 34 cm⁻¹, with 47% of its kinetic energy on Se (12% on Se1 and 11% on Se4), 27% on Ba (14% on Ba1 and 13% on Ba2) and 19% on In; and the lowest mode of the waves that double the cell, at the zone-boundary point q = (1, 0, 0) ≡ (0, 1, 0), is 22 cm⁻¹, moving the atoms mostly along c, with 44% of its kinetic energy on Ba (28% on Ba2 and 16% on Ba1), 34% on Se (14% on Se4 and 12% on Se2) and 21% on In. Under 40 cm⁻¹ the fit can be off by tens of cm⁻¹, and can hide a weak instability. A mode can be low because its atoms are heavy, so these shares needn't show which atom is held most loosely.", "At 600 K its phonons are strongly damped. Heat then also shifts their frequencies, which is left out, and can change the value by a third or more.", "A separate calculation of its harmonic spectrum, by frozen waves, found no imaginary mode at its own wavevectors."]}, "run_times": {"this_property": ["Drawing of randomly displaced supercells: 3 s on 4 vCPUs (Intel Xeon).", "r²SCAN+rVV10 single point, 82 runs: from 10 s (72 atoms, 4 k-points) to 99 s (90 atoms, 2×2×2 k-mesh) on 16 vCPUs, summing to 60 min.", "r²SCAN DFPT permittivity and Born charges with their ground state (18 atoms, 81 k-points, further k-points of its own for the field's response): 73 s on 16 vCPUs (AMD EPYC).", "phono3py and FourPhonon, phonon Boltzmann transport with three-phonon scattering and randomly sampled four-phonon processes, after a fit of force constants to given forces (18 atoms, 390 three-phonon q-points): 4.4 min on 16 vCPUs (AMD EPYC).", "Together these used 17 vCPU-hours."]}}